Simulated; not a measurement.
{"formula": "Tb", "space_group": "P6_3/mmc", "property": "the elastic constants, and the bulk, shear and Young's moduli", "method": {"name": "small strains, starting from the crystal as relaxed in BEEF-vdW", "program": "VASP 6.6.1", "run_in": "BEEF-vdW", "as_run": ["VASP strained the relaxed crystal, in BEEF-vdW."], "in_general": "The cell is strained slightly along each independent direction, its atoms are relaxed, and the elastic constants are read from the stresses, in the ground state's own method and magnetic order. The moduli are Hill's means for a dense polycrystal at 0 K. They say how a perfect crystal gives at first, and nothing of when it yields or breaks. Our DFT code, VASP or ABINIT gives the forces and stresses, and our own scripts fit the constants to them. Outside our DFT code they also relax the atoms, and they correct VASP's stress for its cutoff.", "caveats": ["Our PAW files hold the 4f electrons of Tb in the core, as those of a trivalent ion, so its 4f moments and levels are left out unless a method treats that shell by name."]}, "notes": ["VASP strained the relaxed crystal, in BEEF-vdW."], "structure": {"cell": {"a": 3.627, "c": 5.674}, "sites": [["Tb", "2c", "1/3", "2/3", 0.25]], "relaxed_in": "BEEF-vdW", "starting_structure": "a measured one from the Crystallography Open Database"}, "values": {"bulk_modulus_in_GPa": 41, "shear_modulus_in_GPa": 24, "Young's_modulus_in_GPa": 60}, "notes_on_the_results": {"notes": ["Elastic constants in GPa (atoms relaxed under strains of about 2%, x along a and y in the plane of a and b): C₁₁ = 69.9, C₁₂ = 22.4, C₁₃ = 25.2, C₃₃ = 84.1, C₄₄ = 22.7.", "A polycrystal, by Hill's mean: bulk modulus 40.8 GPa, shear modulus 23.8 GPa, Young's modulus 59.9 GPa, Poisson's ratio 0.26."]}, "run_times": {"this_calculation": ["The learned potential PET-OMat, finite-difference Hessian to precondition DFT's relaxation, 4 runs (2 atoms): 1 to 15 s each on 4 vCPUs (Intel Xeon), summing to 32 s.", "VASP, BEEF-vdW relaxation in a fixed cell for the elastic constants, 4 runs (2 atoms, 7,935 k-points): from 79 s (1 step) to 7.5 min (3 steps) on 16 vCPUs (AMD EPYC), summing to 17 min.", "Together these used 4.6 vCPU-hours."]}}